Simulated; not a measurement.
{"formula": "Rb2PbO3", "space_group": "Cmc2_1", "property": "lattice thermal conductivity", "of": {"temperature_K": 600}, "method": {"name": "the phonons' Boltzmann equation with three-phonon, four-phonon and isotope scattering, and wave-like tunnelling between branches, on forces from r²SCAN", "program": "The DFT code, phono3py 4.13 and FourPhonon 1.3, with our own scripts for the force constants", "known_error": "In our tests near 300 K, some in PBEsol, crystals that were too anharmonic for this method or had imaginary modes came out at 0.3 to 4 times the measured value."}, "notes": ["An element's sites are numbered in the order in which the structure lists them.", "Wavevectors q are in the reciprocal axes of the conventional cell.", "The vibrations are calculated without spin–orbit coupling, which can shift them with such heavy atoms.", "The remaining notes are on the crystal's structure and ground state.", "The gap in r²SCAN is typically 20 to 30% too narrow, by our tests."], "caution": "Some of these results are doubtful; see the notes after them.", "values": {"conductivity_W_per_m_K": null}, "structure": {"cell": {"a": 10.932, "b": 7.411, "c": 6.048}, "sites": [["Rb", "8b", 0.1621, 0.1428, 0], ["Pb", "4a", 0, 0.4068, 0.4739], ["O", "4a", 0, 0.139, 0.4011], ["O", "8b", 0.1295, 0.5216, 0.2341]], "relaxed_in": "r²SCAN", "starting_structure": "a measured one from the Crystallography Open Database"}, "ground_state": {"method": "r²SCAN", "program": "dft", "energy_above_hull_meV_per_atom": 0, "magnetic_order": "none"}, "notes_on_the_results": {"notes": ["The conductivity isn't settled, since in displacements as large as thermal motion's at 600 K the cubic forces are 30.3% of the harmonic ones, and we trust force constants of the lattice at rest only up to 30%. The fitted force constants give no imaginary phonon.", "Its phonons' widths are on average 16.7% of their frequencies, counting none as over 100%, where we trust this perturbation theory only up to 8%. Without four-phonon scattering, whose calculated rates are unsure once they are so high, the mean width would be 10.8%. The solution itself came to 0.71 W/(m K), as a mean over directions. That and the figures below may be far off, and count as no values. In our tests, crystals that were too anharmonic mostly came out at 0.4 to 0.9 times their measured conductivities, but CuI at 4 times. The force constants were fitted to the forces in 118 randomly displaced supercells, with Born charges found by perturbation theory with r²SCAN.", "By direction, the solution came to 0.58 W/(m K) along a, 0.58 along b and 0.98 along c.", "The heat capacity is 1.96 MJ/(m³ K). In displacements as large as classical thermal motion's, the cubic forces are 30% of the harmonic ones. The strongest bonds set that figure, which says little of a loosely held atom. Over all the modes, most of which carry little heat, the phonons' widths are on average 16.7% of their frequencies, and would be 10.8% without four-phonon scattering. Four-phonon collisions make 26% of the scattering of those that carry the heat.", "Half of the heat is carried by phonons below 40 cm⁻¹, and nine tenths below 392, in a spectrum that reaches 615 and whose widest gap runs from 517 to 576. Half is carried by free paths of over 2.1 nm, in modes that hold 1.9% of the heat capacity. Half is carried by phonons that are faster than 1.9 km/s, and half by those that live longer than 1.3 ps. These medians follow whichever modes still carry the heat, so more scattering can raise them.", "By frequency, in steps of 50 cm⁻¹ from zero, the shares of the heat are 57, 13, 4, 2, 2, 1, 5, 7 and 5%, with 4% above 450. By branch, counted from the lowest at each wavevector, the first 6 carry 15, 23, 20, 2, 1 and 1%, and the other 30 together 38%.", "These are the 8 modes with the largest shares of the heat on this mesh of 810 wavevectors, each with its number of equivalent wavevectors, its frequency, speed and lifetime, and their joint share: branch 3 at q = (1/5, 1/9, 0), ×4, 26 cm⁻¹, 3.2 km/s, 7.5 ps, 2.5%; branch 3 at q = (0, 1/9, 1/9), ×4, 30 cm⁻¹, 3.8 km/s, 5.2 ps, 2.4%; branch 2 at q = (1/5, 1/9, 1/9), ×8, 23 cm⁻¹, 2.3 km/s, 7.3 ps, 2.2%; branch 3 at q = (1/5, 0, 0), ×2, 21 cm⁻¹, 3.4 km/s, 9.1 ps, 2.1%; branch 3 at q = (1/5, 1/9, 1/9), ×8, 33 cm⁻¹, 3.3 km/s, 3.2 ps, 2.0%; branch 3 at q = (0, 0, 1/9), ×2, 26 cm⁻¹, 3.9 km/s, 6.3 ps, 2.0%; branch 2 at q = (1/5, 0, 1/9), ×4, 21 cm⁻¹, 2.6 km/s, 8.4 ps, 1.9%; branch 3 at q = (0, 1/9, 0), ×2, 16 cm⁻¹, 3.2 km/s, 10 ps, 1.6%. The modes nearest Γ also stand for the longer waves that the mesh misses, so their shares, and those of the lowest frequencies, depend on the mesh. The four-phonon rates are sampled at random, so the lifetime and share of a mode that is scattered mostly that way can be far off.", "It would be 27% higher without four-phonon scattering, the same with one isotope of each element, and 1% lower by relaxation times, which treat every collision as resisting the flow. Tunnelling between modes gives 42% of it, or 0.30 W/(m K), which is left out of the shares of the heat above. Our own correction for the longest sound waves, which phono3py's mesh samples poorly, gives 6% of the conductivity. In grains of 100 nm, whose walls scatter every phonon, it is 0.68 W/(m K), or 96% as much. That includes 0.30 W/(m K) of tunnelling, which was calculated again with the walls' scattering added to the modes' widths. Of the heat in those grains, tunnelling aside, half is carried below 44 cm⁻¹ and nine tenths below 405, and the lowest three branches carry 54%. With tunnelling, the conductivity within such a grain is 0.54 W/(m K) along a, 0.55 along b and 0.95 along c. Tunnelling isn't calculated again for the mean values without four-phonon scattering and with one isotope of each element, but is held at 0.30 W/(m K).", "By the fitted force constants, the lowest optical mode at Γ is 64 cm⁻¹, moving the atoms mostly along c, with 98% of its kinetic energy on Rb; and the lowest mode of the waves that double the cell, at the zone-boundary point q = (1, 0, 0), is 30 cm⁻¹, with 75% of its kinetic energy on Rb and 17% on O (17% on O2). Under 40 cm⁻¹ the fit can be off by tens of cm⁻¹, and can hide a weak instability. A mode can be low because its atoms are heavy, so these shares needn't show which atom is held most loosely.", "At 600 K its phonons are strongly damped. Heat then also shifts their frequencies, which is left out, and can change the value by a third or more.", "A separate calculation of its harmonic spectrum, by frozen waves, found no imaginary mode at its own wavevectors."]}, "run_times": {"this_property": ["Drawing of randomly displaced supercells: 2 s on 4 vCPUs (Intel Xeon).", "r²SCAN single point, 122 runs: from 9 s (36 atoms, 2×2×2 k-mesh) to 5.3 min (60 atoms, 16 k-points) on 4 vCPUs, summing to 67 min.", "r²SCAN DFPT permittivity and Born charges with their ground state (12 atoms, 72 k-points, further k-points of its own for the field's response): 43 s on 4 vCPUs (Intel Xeon 6975P-C).", "phono3py and FourPhonon, phonon Boltzmann transport with three-phonon scattering and randomly sampled four-phonon processes, after a fit of force constants to given forces (12 atoms, 810 three-phonon q-points): 10 min on 16 vCPUs (Intel Xeon).", "Together these used 7.2 vCPU-hours."]}}